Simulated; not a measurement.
{"formula": "Ag2TiV2Se6", "space_group": "C2/m", "property": "magnetocrystalline anisotropy and orbital moments", "method": {"name": "r²SCAN with spin–orbit coupling, in the projected form, by second variation, summed by tetrahedra", "program": "dft", "known_error": "On 20 ferromagnetic metals in our tests, given their measured structures and orders, it had the measured easy direction for 16 and the anisotropy constant within a factor of two for 10, but another order can reverse its sign. r²SCAN has no unique form for spins that can tilt. On 60 random magnets with small cells, in the DFT code but with smearing, older PAW data and coarser k-meshes, the spin–orbit part in its multicollinear form, which we trust less, differed from the projected form's by a median of 21%, and had the other sign for 6. In the projected form, second variation came within 10% of self-consistent runs for 56 of the 58 of those that had both."}, "notes": ["These values belong to the calculated collinear order, which may well not be the real one, and another order would have others.", "The anisotropy field is 2K/M, the magnetic hardness is √(K/μ₀M²), and the bound on the energy product is for a coercivity as large as that field.", "The anisotropy is for 0 K, and includes the dipolar energy. We haven't tested the orbital moments against measurements.", "An element's sites are numbered as they come in the structure.", "The remaining notes are on the crystal's structure and ground state.", "Without a U, r²SCAN can turn an insulating sulfide or selenide with moments into a metal, as r²SCAN did GaV₄S₈ in our tests, though most such metals had no gap in HSE06 either.", "r²SCAN can give a metal moments that are too large, or that the real one lacks, and can choose the wrong order."], "caution": "The crystal's structure or ground state is in some doubt; see the notes after the results.", "structure": {"cell": {"a": 6.318, "b": 10.93, "c": 6.697, "beta": 92.8}, "sites": [["Ag", "4g", 0, 0.3282, 0], ["Ti", "2c", 0, 0, 0.5], ["V", "4h", 0, 0.3497, 0.5], ["Se", "4i", 0.317, 0, 0.2665], ["Se", "8j", 0.1707, 0.1675, 0.7149]], "relaxed_in": "r²SCAN", "starting_structure": "a calculated one from the Alexandria database"}, "values": {"anisotropy_constant_MJ_per_m3": 0.075, "anisotropy_energy_meV_per_magnetic_atom": 0.054, "easy_axis": "b", "hard_axis": "[0.80 0 1]", "direction_is_clear_of_the_k_point_error": true, "anisotropy_field_T": 0.94, "magnetic_hardness_parameter": 1.52, "bound_on_the_energy_product_kJ_per_m3": 8, "spin_magnetisation_T": 0.2, "orbital_moments_μB": {"spins along b": {"Ti": -0.002, "V": -0.033, "Se1": 0.008, "Se2": 0.005}, "spins along [1 0 −0.69]": {"Ti": -0.003, "V": -0.031, "Se1": 0.006, "Se2": 0.007}}}, "ground_state": {"method": "r²SCAN", "program": "dft", "energy_above_hull_meV_per_atom": 36, "magnetic_order": "ferromagnetic", "kind_of_order_is_decided_in_this_method": false}, "notes_on_the_results": {"notes": ["Spin–orbit coupling is added to the collinear state by second variation. In r²SCAN the spin moments within atomic spheres are Ti 0.15, V 1.88, Se1 −0.10, Se2 −0.06 μB.", "The easiest direction is b. Spins along [1 0 −0.69] cost 0.054 meV per magnetic atom more, and along [0.80 0 1], the hardest, 0.275. The barrier between the first two is K = 0.075 MJ/m³, to within about 0.033 from the k-points and how they are summed.", "In meV per magnetic atom, the energy along [1 0 −0.69] less that along b is made of +0.063 from spin–orbit coupling in second variation with smearing, −0.018 from removing the smearing and +0.009 from the dipolar fields between the atoms (without a sample's shape). Half the change in each element's spin–orbit energy is Ag +0.029, Ti −0.002, V +0.010, Se +0.024. That splits what two elements cause together equally between them, and would add up to the first part if second order were exact.", "Orbital moments are means over a site's atoms, projected on orthogonalised (Löwdin) atomic orbitals, in second variation, and positive where parallel to the atom's spin.", "The dipolar part is summed over the spin density of the run without spin–orbit coupling. It leaves out each atom's field on itself, taking an atom to be all the points that lie nearest to it. With touching spheres as the atoms, it would be +0.008 meV per magnetic atom, in place of +0.009.", "In its projected form, r²SCAN sees the spin density only along the direction that is being tested, so a tilt of the spins away from that direction has no exchange field.", "The finest k-mesh has 1,440 points. The directions' energies are summed on it by tetrahedra, which have no smearing but converge more slowly with the k-mesh. The density, the spin and orbital moments and the elements' shares have a Gaussian smearing of 0.1 eV. The PAW data and the cutoff, of 495 eV, are the defaults of the DFT code.", "The remaining notes are on the crystal's structure and ground state.", "The magnetic order is undecided, since the lowest states are too close to rank with confidence."]}, "run_times": {"this_property": ["r²SCAN single point (11 atoms, 180 k-points, spin-polarised): 37 s on 8 vCPUs (Intel Xeon).", "NumPy and SciPy, dipolar sum over the spin density: 6 s on 8 vCPUs (Intel Xeon).", "r²SCAN single point with force-theorem magnetic anisotropy, continued from the converged state (11 atoms, 180 k-points, 1,440-point k-mesh for the non-self-consistent bands, spin-polarised): 4.5 min on 8 vCPUs (Intel Xeon).", "Together these used 41 vCPU-minutes."]}}